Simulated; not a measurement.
{"formula": "Fe4SnP12", "space_group": "Im-3", "property": "orbital make-up of the electronic states", "method": {"name": "r²SCAN, with Löwdin's projections of the states", "program": "our DFT code", "known_error": "In our tests on 61 crystals, our DFT code and VASP agreed within 0.05 eV on a centre and 1 point on a share nine times in ten, but another choice of orbitals often changes a share by 10 to 60% of itself, and typically moves a centre by 0.1 eV, or by 0.3 for an early metal's d and 0.7 for a metal's p."}, "notes": ["Our DFT code projects the states on free atoms' orbitals, made orthogonal by Löwdin's method, and our own script averages over energy, so counts and shares are approximate.", "A shell's centre is the mean energy of the middle 80% of its filled states, over all its element's atoms, and its marks are the means around their 10% and 90% points. Its count includes its share of the bonds, so a formally empty shell has one too.", "Energies are from the Fermi level, and states are counted down to −12 eV, or −17 for Sn 5s, Sn 5p and P 3p. A shell may have gaps between its marks, so its centre is a mean and needn't be a level. Weight in a distant band can pull a mark far out, and the centre too.", "Densities of states are of both spins, and are converged to about 5%, except beside narrow peaks and in dips. Those at the Fermi level are averaged over about 0.1 eV, so beside a steep edge they take in its tail.", "The rest of the states lies in shells that aren't named, such as most elements' outer s, or in no orbital, as between the atoms. Most metals' empty p shells aren't projected on, so their neighbours' counts and shares take in part of that weight.", "These states are calculated without spin–orbit coupling, which would split Sn 5p.", "The remaining notes are on the crystal's structure and ground state.", "r²SCAN puts the magnetic metals Cr, Fe and Co too low in energy beside many of their compounds, so one that has been made can seem unstable, most of all where that element is among its competing phases. r²SCAN puts grey tin, the reference for Sn, about 0.1 eV per atom too far below white tin, the metal (against the real difference in Mehl et al., arXiv:2010.07168). So a metal's formation energy can be about 0.1 eV too high for each Sn atom, as our fit to measured intermetallics also finds, with a wide scatter. That changes its energy above the hull only where elemental Sn is a competing phase.", "r²SCAN can give a metal moments that are too large, or that the real one lacks, and can choose the wrong order."], "caution": "The crystal's structure or ground state is in some doubt; see the notes after the results.", "values": {"filled_shells": {"Fe 3d": {"electrons_per_atom": 7.0, "centre_eV": -1.81, "lower_mark_eV": -4.4, "upper_mark_eV": -0.6}, "Sn 5s": {"electrons_per_atom": 1.8, "centre_eV": -6.12, "lower_mark_eV": -11.2, "upper_mark_eV": -1.9}, "Sn 5p": {"electrons_per_atom": 1.8, "centre_eV": null, "lower_mark_eV": null, "upper_mark_eV": -1.2}, "P 3p": {"electrons_per_atom": 3.4, "centre_eV": -4.21, "lower_mark_eV": -9.7, "upper_mark_eV": -1.3}}, "states_at_the_fermi_level_per_eV_per_atom": 0.18, "mean_states_per_eV_per_atom_in_ranges_from_the_fermi_level": {"−1.5 to 0 eV": 0.82, "−0.3 to 0 eV": 0.22, "0 to 0.3 eV": 0.31, "0 to 1.5 eV": 0.24}, "shares_at_the_fermi_level_percent": {"Fe 3d": 56, "P 3p": 31, "Sn 5s": 1, "Sn 5p": 1, "the rest": 10}, "states_at_the_fermi_level_per_eV_per_atom_of_its_element": {"Fe 3d": 0.42, "Sn 5s": 0.044, "Sn 5p": 0.04, "P 3p": 0.079}}, "structure": {"cell": {"a": 7.826}, "sites": [["Fe", "8c", 0.25, 0.25, 0.25], ["Sn", "2a", 0, 0, 0], ["P", "24g", 0, 0.147, 0.3538]], "relaxed_in": "r²SCAN", "starting_structure": "a calculated one from the Alexandria database"}, "ground_state": {"method": "r²SCAN", "program": "our DFT code", "energy_above_hull_meV_per_atom": 124, "magnetic_order": "antiferromagnetic"}, "notes_on_the_results": {"notes": ["Part of Sn 5p lies far down, among the s bands, which pull its lower mark down to −12.8 eV, and can pull its centre too, which comes out at −5.88 eV, so neither is given as a value.", "Within 1.5 eV of the Fermi level the density of states, per eV and atom and averaged over about 0.1 eV, is highest (1.36) at −1.10 eV. It stays above half of that from −2.03 to −0.38 eV, which reaches beyond those 1.5 eV. Within 1.5 eV of the Fermi level it is lowest (0.069) at +0.55 eV.", "The remaining notes are on the crystal's structure and ground state.", "The ground state's bands, in r²SCAN, touch or overlap only slightly, and that functional can close a real gap."]}, "run_times": {"this_property": ["Our DFT code, r²SCAN single point with density of states (34 atoms, 5×5×5 k-mesh, 9×9×9 k-mesh for the density of states, spin-polarised): 33 s on 16 vCPUs (AMD EPYC)."]}}